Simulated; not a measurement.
{"formula": "CsMnInI4", "space_group": "P2_1/m", "property": "magnetic ordering temperature, exchange couplings and magnons", "method": {"name": "r²SCAN+U+rVV10 (U = 1.7 eV on Mn) fit to collinear orders' energies, with a classical Monte Carlo", "program": "The DFT code and UppASD 6.0.2", "known_error": "On oxides and fluorides with a U it was mostly too low, and came within a quarter of the measured ordering temperature for 7 of 9 in our first test but only 1 of 11 in a second, where it gave 0.1 to 2 times the measured one, and it was far too high for a ferromagnetic iodide."}, "notes": ["These values belong to the calculated collinear order, which may well not be the real one, and another order would have others.", "The couplings are from the energies of collinear orders, with the relaxed crystal held. 15 runs were made, in cells of up to 28 atoms. The k-meshes have 8 to 27 points.", "The Curie–Weiss temperature is much rougher than an ordering temperature, and can have the wrong sign where couplings compete.", "A coupling's neighbours are the number of such pairs that an atom of its first site has, on average.", "With the same couplings, quantum spins S would have mean-field and Curie–Weiss temperatures (S + 1)/S times as large as these classical ones.", "With a U the couplings and magnons may still be too strong. Classical spins order too low, which can hide that in the temperature.", "The values leave out spin–orbit coupling.", "The remaining notes are on the crystal's structure and ground state.", "In our tests on five chlorides and bromides, the gap in r²SCAN with a U was up to 1.5 eV too narrow.", "With spin–orbit coupling a gap in r²SCAN+U+rVV10 is usually too narrow, so it needn't be nearer the real one than the gap without.", "r²SCAN+U+rVV10 can choose the wrong magnetic order, or give one to a crystal that really has none."], "caution": "Some of these results are doubtful; see the notes after them.", "values": {"neel_temperature_K": null, "mean_field_temperature_K": null, "curie_weiss_temperature_K": -6.9, "model_keeps_the_order": null, "magnon_bandwidth_meV": null, "mean_spins_with_what_they_induce_μB": {"Mn": 5.0}, "chief_couplings": [{"pair": "Mn–Mn", "distance_Å": 6.64, "neighbours": 2, "spins": "half opposed", "J_meV": -0.1}, {"pair": "Mn–Mn", "distance_Å": 6.82, "neighbours": 2, "spins": "half opposed", "J_meV": -0.03}, {"pair": "Mn–Mn", "distance_Å": 7.56, "neighbours": 2, "spins": "half opposed", "J_meV": -0.25}, {"pair": "Mn–Mn", "distance_Å": 7.79, "neighbours": 2, "spins": "opposed", "J_meV": -0.13}, {"pair": "Mn–Mn", "distance_Å": 8.01, "neighbours": 2, "spins": "opposed", "J_meV": -0.25}, {"pair": "Mn–Mn", "distance_Å": 9.17, "neighbours": 2, "spins": "half opposed", "J_meV": -0.13}]}, "structure": {"cell": {"a": 7.792, "b": 8.009, "c": 10.178, "beta": 108.57}, "sites": [["Cs", "2e", 0.1981, 0.25, 0.0339], ["Mn", "2e", 0.7896, 0.25, 0.2242], ["In", "2e", 0.2625, 0.25, 0.5641], ["I", "2e", 0.5659, 0.25, 0.3776], ["I", "2e", 0.6439, 0.25, 0.9435], ["I", "4f", 0.0308, 0.5057, 0.3017]], "relaxed_in": "r²SCAN+U+rVV10 (U = 1.7 eV on Mn)", "starting_structure": "a calculated one from the Alexandria database"}, "ground_state": {"method": "r²SCAN+U+rVV10", "program": "dft", "energy_above_hull_meV_per_atom": 50, "magnetic_order": "antiferromagnetic"}, "notes_on_the_results": {"notes": ["They are fitted to E = −Σ J e·e over pairs of unit vectors, so a positive J favours parallel spins. There are 6 couplings, out to 9.2 Å, which take in those of longer bonds. The fit misses the energies by 0.02 meV per spin, where those energies span 1.3 meV per spin. So large a misfit could hide weak couplings that matter, so the results are rough.", "All of one atom's couplings add up to: Mn +0.76 meV. In such a sum each counts as positive where it favours this order. In the model, parallel spins lie 1.3 meV per spin above this order, with the structure held.", "Cooled in UppASD, the model ends in a spiral or canted state, 0.03 meV per spin below this order. That gain is 8.0% of the cooled state's energy. In that state the Mn–Mn pairs at 7.56 Å that are parallel in this order have a mean cosine of −0.26, and the Mn–Mn pairs at 7.56 Å that are opposed in this order have a mean cosine of −0.27. The gain is under twice what the fit misses its own energies by, so it doesn't show which state is really lower.", "In a classical Monte Carlo (UppASD) the cooled state orders at 1.5 K, against 3.1 K in mean field. Since that state isn't the collinear order that was calculated, neither of its temperatures is given as a value. The order's stiffness depends on distant couplings, which stand in for all longer ones, so the Monte Carlo's figure is rough.", "The remaining notes are on the crystal's structure and ground state.", "The ground state's band edges weren't searched for again with spin–orbit coupling, so its gap with that may be too wide."]}, "run_times": {"this_property": ["r²SCAN+U+rVV10 single point, 15 runs (spin-polarised): from 14 s (28 atoms, 8 k-points) to 24 s (28 atoms, 12 k-points) on 16 vCPUs, summing to 4.7 min.", "UppASD, classical Heisenberg Monte Carlo temperature scan with the model's ground state (4 spins and 24 couplings per cell, supercells of some thousands of spins): 18 s on 16 vCPUs (Intel Xeon).", "Together these used 80 vCPU-minutes."]}}